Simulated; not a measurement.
{"formula": "CaZr4(PO4)6", "space_group": "R-3", "property": "elastic stiffness", "method": {"name": "r²SCAN, from the stresses under strains of about 1% with the atoms relaxed, at 0 K", "program": "dft", "known_error": "In our tests of r²SCAN on semiconductors and insulators without moments, the bulk modulus was typically 6% from the measured one (167 crystals), and the shear modulus 4%, mostly too high (57)."}, "notes": ["The constants are the independent ones, in Voigt's notation, with x along a and y in the plane of a and b.", "The first three moduli are a polycrystal's, as Hill's means of Reuss's and Voigt's bounds, and they give the sound speeds and the Debye temperature. The hydrostatic bulk modulus is a single crystal's, in the limit of zero pressure. The minimum conductivity is Cahill's estimate of what vibrations alone would carry in the same solid fully disordered, at high temperature, and isn't the crystal's.", "An elastically stable crystal can still have unstable vibrations.", "The remaining notes are on the crystal's structure and ground state.", "The gap in r²SCAN is typically 20 to 30% too narrow, by our tests."], "values": {"bulk_modulus_GPa": 93.0, "shear_modulus_GPa": 44.8, "young_modulus_GPa": 116, "poisson_ratio": 0.29, "elastically_stable": true, "elastic_constants_GPa": {"C11": 151, "C12": 52.6, "C13": 76.1, "C33": 127, "C44": 56.6, "C14": -9.5, "C15": 0.5}, "density_g_per_cm3": 3.16, "hydrostatic_bulk_modulus_GPa": 93.0, "bulk_modulus_bounds_GPa": [93.0, 93.0], "shear_modulus_bounds_GPa": [42.4, 47.3], "universal_anisotropy_index": 0.58, "bulk_over_shear_modulus": 2.07, "young_moduli_along_x_y_z_GPa": [102, 102, 69.7], "linear_compressibilities_along_x_y_z_per_TPa": [3.58, 3.58, 3.6], "longitudinal_sound_speed_km_per_s": 6.96, "transverse_sound_speed_km_per_s": 3.77, "mean_sound_speed_km_per_s": 4.2, "debye_temperature_K": 512, "minimum_lattice_thermal_conductivity_W_per_m_K": 1.3}, "structure": {"cell": {"a": 8.857, "c": 22.641}, "sites": [["Ca", "3a", 0, 0, 0], ["Zr", "6c", 0, 0, 0.1485], ["Zr", "6c", 0, 0, 0.3613], ["P", "18f", 0.0109, 0.293, 0.7469], ["O", "18f", 0.0086, 0.1964, 0.8036], ["O", "18f", 0.0131, 0.8302, 0.917], ["O", "18f", 0.0406, 0.2132, 0.4096], ["O", "18f", 0.042, 0.2088, 0.6932]], "relaxed_in": "r²SCAN", "starting_structure": "a calculated one from the Materials Project"}, "ground_state": {"method": "r²SCAN", "program": "dft", "energy_above_hull_meV_per_atom": 0, "magnetic_order": "none"}, "run_times": {"this_property": ["r²SCAN relaxation in a fixed cell for the elastic constants, 5 runs (35 atoms, 50 k-points): from 11 s (2 steps) to 52 s (6 steps) on 16 vCPUs (AMD EPYC), summing to 3.0 min."]}}